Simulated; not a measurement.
{"formula": "NaNbO3", "space_group": "Pbcm", "property": "refractive index and optical absorption", "method": {"name": "r²SCAN by independent particles, moved to HSE06's gap, without excitons, local fields, phonons or spin–orbit coupling", "program": "dft", "known_error": "In our tests on 54 crystals with direct gaps over 1.2 eV, it missed the refractive index measured below the gap by 3% on average, while Abbe numbers were about a quarter too high, and absorption near the edge was often only half the measured."}, "notes": ["The onsets share the error of HSE06's gap. In our tests on 25 oxides of early transition metals to which it gave 2 to 4 eV, HSE06 missed the measured gap, mostly an edge of absorption, by 0.4 eV on average, and was usually too wide.", "The remaining notes are on the crystal's structure and ground state.", "The gap in r²SCAN is typically 20 to 30% too narrow, by our tests."], "structure": {"cell": {"a": 5.503, "b": 5.579, "c": 15.452}, "sites": [["Na", "4c", 0.2582, 0.25, 0], ["Na", "4d", 0.2598, 0.2034, 0.25], ["Nb", "8e", 0.2438, 0.724, 0.1252], ["O", "4c", 0.6827, 0.25, 0], ["O", "4d", 0.1812, 0.7752, 0.25], ["O", "8e", 0.0411, 0.0449, 0.1079], ["O", "8e", 0.4579, 0.0337, 0.6428]], "relaxed_in": "r²SCAN", "starting_structure": "a measured one from the Crystallography Open Database"}, "values": {"refractive_index_at_long_wavelengths": 2.15, "electronic_permittivity": 4.61, "refractive_index_at_589_nm": 2.22, "refractive_index_at_589_nm_by_polarisation": {"along a": 2.24, "along b": 2.18, "along c": 2.25}, "birefringence_at_long_wavelengths": 0.064, "birefringence_at_589_nm": 0.078, "abbe_number": 21, "onset_of_direct_absorption_at_1_per_μm_eV": 4.26, "onset_above_band_gap_eV": 0.39, "onset_of_direct_absorption_at_10_per_μm_eV": 4.5, "direct_absorption_at_589_nm_per_μm": 0, "efficiency_of_an_ideal_solar_cell_0.5_μm_thick_by_direct_absorption_percent": 0.0}, "measured": ["The measured optical gap is 3.5 eV, at an unstated temperature, by electron energy-loss spectroscopy, on a polycrystal, taken here to be of the form with space group Pbcm (Hu et al., arXiv:2601.04721, 2026).", "A measured optical gap includes the effect of vibrations, which usually narrow it, by as much as 1 eV in the widest gaps. The exciton's binding lowers it too, and only some calculations include that. It can lie above a calculated one where the gap is indirect or forbidden, or where it is read from a Tauc plot, which depends on the kind of transition that is assumed."], "ground_state": {"method": "r²SCAN", "program": "dft", "energy_above_hull_meV_per_atom": 0, "magnetic_order": "none"}, "notes_on_the_results": {"notes": ["Every transition is moved up by 0.95 eV, which makes the least direct gap 3.87 eV, as in HSE06. That is also its band gap.", "The transition across r²SCAN's least direct gap, at Γ, is forbidden or nearly so: its Kane energy 2|p|²/m is under 0.01 eV. The first transition at that point whose mean Kane energy is 1 eV or more lies 0.66 eV higher.", "Direct absorption that is under 1 per μm, but can still matter in a thick piece, begins at the least direct gap of 3.87 eV.", "Some polarisation reaches 1 per μm at 4.19 eV, and at 4.38 eV all of them do, a spread of 0.19 eV. By axis, it is first reached at 4.38 eV along a, 4.32 eV along b and 4.19 eV along c.", "Up to 11 eV, the mean ε₂, smoothed by 0.1 eV, has peaks of 8.4 at 6.7 eV and 4.5 at 10.0 eV."]}, "run_times": {"this_property": ["HSE06 single point with band energies (40 atoms, 18 k-points, bands at 9 k-points): 46 s on 16 vCPUs (AMD EPYC).", "r²SCAN single point with independent-particle optics (40 atoms, 40 k-points, 148 empty bands, k·p interpolation between the k-points): 22 min on 4 vCPUs (AMD EPYC).", "r²SCAN single point with independent-particle optics (40 atoms, 40 k-points, 1 k-point for the optics, 100 empty bands): 27 s on 16 vCPUs (AMD EPYC).", "Together these used 1.8 vCPU-hours."]}}